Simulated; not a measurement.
{"formula": "YCo2GeP", "space_group": "I4mm", "property": "magnetic moments under pressure", "method": {"name": "r²SCAN, from cells of slightly less and more volume with the shape and atoms relaxed, at 0 K", "program": "dft", "known_error": "In our tests of r²SCAN on three strongly magnetic metals, the net moment's fall with pressure was within 12% of the measured one in two of them, but three times too small in YFe₂, and in 29 crystals whose d ln m/d ln V was 1 or more, another meta-GGA found no magnetic order in half, and typically differed by a factor of two in the rest."}, "notes": ["The remaining notes are on the crystal's structure and ground state.", "r²SCAN can give a metal moments that are too large, or that the real one lacks, and can choose the wrong order."], "values": {"log_moment_slope_with_log_volume": 1.4, "hydrostatic_bulk_modulus_GPa": 142}, "structure": {"cell": {"a": 3.923, "c": 9.569}, "sites": [["Y", "2a", 0, 0, 0], ["Co", "4b", 0, 0.5, 0.2396], ["Ge", "2a", 0, 0, 0.3702], ["P", "2a", 0, 0, 0.6334]], "relaxed_in": "r²SCAN", "starting_structure": "a calculated one from the Open Quantum Materials Database"}, "ground_state": {"method": "r²SCAN", "program": "dft", "energy_above_hull_meV_per_atom": 0, "magnetic_order": "ferromagnetic"}, "notes_on_the_results": {"notes": ["With 2% less and more volume (steps of 0.02 in ln V), and the shape and atoms relaxed, in the same magnetic order, the pressure changes by +2.98 and −2.69 GPa, which is a bulk modulus of 142 GPa. Each 1% of volume changes a by 0.33% and c by 0.35%.", "The integral of the spin density's size, which is 0.37 μB per atom, changes by −2.73% when squeezed and by +2.87% when stretched, so d ln m/d ln V is 1.40. The net moment changes by −0.037 and +0.040 μB per formula unit."]}, "run_times": {"this_property": ["r²SCAN relaxation in a fixed cell, 5 runs (5 atoms, 1,200 k-points, spin-polarised): from 10 s (2 steps) to 17 s (3 steps) on 16 vCPUs (AMD EPYC), summing to 66 s."]}}